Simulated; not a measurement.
{"formula": "ReTcS4", "space_group": "P-1", "property": "electric field gradients and quadrupole couplings", "method": {"name": "r²SCAN+rVV10", "program": "dft", "known_error": "In our tests on 74 crystals, 83 quadrupole couplings of various elements lay typically 10% from the measured ones, and within 25% four times in five, though small ones can be far off."}, "notes": ["The gradients are for atoms at rest. Vzz is the tensor's principal value of largest size. A coupling is the size of eQVzz/h, for the isotope's tabulated quadrupole moment Q (Stone, IAEA, INDC(NDS)-0833, 2021). A site's number counts its element's sites in the structure's order. The gradients are calculated with harder PAW data than usual, which can change the gradients at elements other than Re by about a tenth.", "Spin–orbit coupling is left out, which can move the gradients at and beside Re. In our tests it moved some heavy elements' by next to nothing, and Bi's in Bi₂Se₃ by over half."], "caution": "Some of these results are doubtful; see the notes after them.", "values": {"sites": {"Re": {"Vzz_1e21_V_per_m2": 6.61, "asymmetry": 0.62, "Vzz_axis": "at 69° to its shortest bond (to S)", "isotope": "187Re", "quadrupole_coupling_size_MHz": 310, "highest_NQR_line_MHz": 87.4}, "Tc": {"Vzz_1e21_V_per_m2": 2.97, "asymmetry": 0.54, "isotope": "99Tc", "quadrupole_coupling_size_MHz": 9.28, "highest_NQR_line_MHz": 1.51}, "S1": {"Vzz_1e21_V_per_m2": -6.76, "asymmetry": 0.25, "isotope": "33S", "quadrupole_coupling_size_MHz": 11.3, "highest_NQR_line_MHz": 5.73}, "S2": {"Vzz_1e21_V_per_m2": -5.43, "asymmetry": 0.35, "isotope": "33S", "quadrupole_coupling_size_MHz": 9.11, "highest_NQR_line_MHz": 4.65}, "S3": {"Vzz_1e21_V_per_m2": -7.03, "asymmetry": 0.09, "isotope": "33S", "quadrupole_coupling_size_MHz": 11.8, "highest_NQR_line_MHz": 5.91}, "S4": {"Vzz_1e21_V_per_m2": -7.14, "asymmetry": 0.82, "isotope": "33S", "quadrupole_coupling_size_MHz": 12.0, "highest_NQR_line_MHz": 6.63}}}, "structure": {"cell": {"a": 6.366, "b": 6.46, "c": 6.428, "alpha": 91.49, "beta": 105.01, "gamma": 118.9}, "sites": [["Re", "2i", 0.0113, 0.2132, 0.0016], ["Tc", "2i", 0.4405, 0.1892, 0.0065], ["S", "2i", 0.2263, 0.8448, 0.7469], ["S", "2i", 0.2475, 0.1166, 0.2827], ["S", "2i", 0.2537, 0.6338, 0.1962], ["S", "2i", 0.2714, 0.3897, 0.7794]], "relaxed_in": "r²SCAN+rVV10", "starting_structure": "a calculated one from the Open Quantum Materials Database"}, "ground_state": {"method": "r²SCAN+rVV10", "program": "dft", "energy_above_hull_meV_per_atom": 0, "magnetic_order": "none"}, "notes_on_the_results": {"notes": ["By Löwdin's projections, Re's d orbitals hold 5.79 electrons, and dxy + dx²−y² − (dxz + dyz)/2 − dz² is +0.02, with z along the axis of Vzz. These counts move charge from anions to cations, so they compare only between sites with like neighbours, and to about 0.03 electron. A positive imbalance makes Vzz more positive, but uneven p orbitals, which aren't counted, often outweigh it.", "Where the asymmetry is near 1, Vzz's sign and axis say little.", "The remaining notes are on the crystal's structure and ground state.", "At its size, the gap in r²SCAN+rVV10 is typically 20 to 40% too narrow, by our tests, and can be under half the real one."]}, "run_times": {"this_property": ["r²SCAN+rVV10 single point with electric field gradients (12 atoms, 180 k-points, 800 eV cutoff): 24 s on 16 vCPUs (AMD EPYC).", "r²SCAN+rVV10 single point (12 atoms, 180 k-points): 13 s on 16 vCPUs (AMD EPYC).", "Together these used 9.9 vCPU-minutes."]}}